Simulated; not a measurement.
{"formula": "MgCd3Te4", "space_group": "P-43m", "property": "surface energy and band edges", "of": {"face": "(1 0 0)", "termination": "half a plane of Cd, with 2 Te at 1.64 Å beneath it as cut"}, "method": {"name": "r²SCAN+rVV10 on a slab, with HSE06 for the band edges that are marked so", "program": "dft", "known_error": "In our tests on ten faces, ionisation energies were on average 0.4 eV off in HSE06 and 0.8 in r²SCAN, and up to 1.1 and 1.7 too low (MgO), and seven faces' affinities 0.3 and 0.4 eV off on average, and up to 0.9 and 1.2; the surface energy is untested."}, "notes": ["The cut leaves half of one plane on each side, and a face that ends in a whole plane can have very different values.", "The cut breaks 9.5 Cd–Te (2.82 Å) bonds per nm², for the two new faces together.", "The slab is bare and stoichiometric. A learned potential (PET-OMat) chose its cut and starting positions, from which r²SCAN+rVV10 relaxed it, with its middle held. A reconstruction may have been missed.", "The remaining notes are on the crystal's structure and ground state.", "The gap in r²SCAN+rVV10 is typically 20 to 30% too narrow, by our tests.", "With spin–orbit coupling a gap in r²SCAN+rVV10 is usually too narrow, so it needn't be nearer the real one than the gap without."], "caution": "Some of these results are doubtful; see the notes after them.", "structure": {"cell": {"a": 6.496}, "sites": [["Mg", "1a", 0, 0, 0], ["Cd", "3c", 0, 0.5, 0.5], ["Te", "4e", 0.2472, 0.2472, 0.2472]], "relaxed_in": "r²SCAN+rVV10", "starting_structure": "an ordered model of a disordered alloy, made by putting other elements into a structure from the Materials Project or the Crystallography Open Database and relaxing it with the learned potential PET-OMat", "slab": {"atoms": 24, "thickness_A": 19.5, "surface_cell": {"a": 6.5, "b": 6.5, "gamma": 90.0}}}, "values": {"surface_energy_J_per_m2": 0.46, "ionisation_energy_eV": 5.54, "electron_affinity_eV": 3.92, "ionisation_energy_hse06_eV": 5.75, "electron_affinity_hse06_eV": 3.75, "gap_at_face_eV": 1.63, "tensile_surface_stress_averaged_over_directions_N_per_m": 0.1, "outer_atoms_move_out_from_slab_middle_A": {"Cd": -1.52}}, "ground_state": {"method": "r²SCAN+rVV10", "program": "dft", "energy_above_hull_meV_per_atom": 2, "magnetic_order": "none"}, "notes_on_the_results": {"notes": ["Relaxing moves Cd atoms by up to 1.5 Å, so the values are of a face that has rearranged, and may no longer end as it was cut.", "The values leave out spin–orbit coupling, which takes the crystal's gap from 1.63 to 1.37 eV, and can move both band edges."]}, "run_times": {"this_property": ["The learned potential PET-OMat, first guess at the structure, which DFT may not use (8 atoms): 7 s on 4 vCPUs (AMD EPYC).", "The learned potential PET-OMat, screening and relaxations of candidate slabs, 3 runs (at most 128 atoms): from 31 s (1 face) to 3.3 min (9 faces) on 16 vCPUs (AMD EPYC), summing to 5.3 min.", "r²SCAN+rVV10 single point, 8 runs (cell with vacuum): from 13 s (32 atoms, 2 k-points) to 55 s (48 atoms, 8 k-points) on 16 vCPUs (AMD EPYC), summing to 4.2 min.", "r²SCAN+rVV10 single point, 6 runs: from 11 s (8 atoms, 72 k-points) to 31 s (16 atoms, 16 k-points, cell with vacuum) on 4 vCPUs (AMD EPYC), summing to 1.8 min.", "r²SCAN+rVV10 relaxation in a fixed cell, 6 runs (cell with vacuum): from 12 s (16 atoms, 9 k-points, 6 steps) to 91 s (48 atoms, 6 k-points, 6 steps) on 16 vCPUs (AMD EPYC), summing to 4.0 min.", "r²SCAN+rVV10 single point with band energies, 3 runs (cell with vacuum): from 21 s (24 atoms, 16 k-points, bands at 11 k-points) to 2.3 min (48 atoms, 8 k-points, bands at 17 k-points) on 16 vCPUs (AMD EPYC), summing to 3.9 min.", "r²SCAN+rVV10 single point with band energies (8 atoms, 32 k-points, bands at 1 k-point): 6 s on 4 vCPUs (AMD EPYC).", "HSE06 single point with band energies (8 atoms, 32 k-points, bands at 1 k-point): 28 s on 16 vCPUs (AMD EPYC).", "HSE06 single point, 3 runs (cell with vacuum): from 2.0 min (16 atoms, 4 k-points) to 9.8 min (24 atoms, 4 k-points) on 16 vCPUs (AMD EPYC), summing to 20 min.", "Together these used 10 vCPU-hours.", "These runs were for 3 cuts of its faces together."]}}